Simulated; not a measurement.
{"formula": "Ni2RuS4", "space_group": "Imma", "property": "electric field gradients and quadrupole couplings", "method": {"name": "r²SCAN", "program": "our DFT code", "known_error": "In our tests on 74 crystals, none a known magnet or with a U, 83 quadrupole couplings lay typically 10% from the measured ones, but small ones can be far off, and in four salts with nearly degenerate d orbitals Fe's Mössbauer splittings were mostly 1.6 to 3 times too large."}, "notes": ["The gradients are for atoms at rest. Vzz is the tensor's principal value of largest size. A coupling is the size of eQVzz/h, for the isotope's tabulated quadrupole moment Q (Stone, IAEA, INDC(NDS)-0833, 2021). A site's number counts its element's sites in the structure's order.", "The gradients are those of the magnetic state, whose order, uneven filling of the orbitals or slight distortion can give a site a gradient or an asymmetry that the structure's symmetry forbids. Where it makes a site's atoms differ, the largest is given. An NQR line leaves out the hyperfine field of that order, which would split it.", "The remaining notes are on the crystal's structure and ground state.", "r²SCAN can give a metal moments that are too large, or that the real one lacks, and can choose the wrong order."], "caution": "Some of these results are doubtful; see the notes after them.", "structure": {"cell": {"a": 6.579, "b": 6.843, "c": 9.623}, "sites": [["Ni", "4a", 0, 0, 0], ["Ni", "4e", 0, 0.25, 0.6279], ["Ru", "4c", 0.25, 0.25, 0.25], ["S", "8h", 0, 0.0048, 0.2395], ["S", "8i", 0.2358, 0.25, 0.0047]], "relaxed_in": "r²SCAN", "starting_structure": "a calculated one from the Alexandria database"}, "values": {"sites": {"Ni1": {"Vzz_1e21_V_per_m2": 2.85, "asymmetry": 0.81, "isotope": "61Ni", "quadrupole_coupling_size_MHz": 11.2, "highest_NQR_line_MHz": 6.15}, "Ni2": {"Vzz_1e21_V_per_m2": -1.96, "asymmetry": 0.48, "isotope": "61Ni", "quadrupole_coupling_size_MHz": 7.68, "highest_NQR_line_MHz": 3.98}, "Ru": {"Vzz_1e21_V_per_m2": -8.09, "asymmetry": 0.45, "isotope": "101Ru", "quadrupole_coupling_size_MHz": 90.0, "highest_NQR_line_MHz": 26.0}, "S1": {"Vzz_1e21_V_per_m2": 3.43, "asymmetry": 0.25, "Vzz_axis": "along c (towards a neighbouring Ni)", "isotope": "33S", "quadrupole_coupling_size_MHz": 5.76, "highest_NQR_line_MHz": 2.91}, "S2": {"Vzz_1e21_V_per_m2": -4.16, "asymmetry": 0.02, "Vzz_axis": "towards a neighbouring Ru", "isotope": "33S", "quadrupole_coupling_size_MHz": 6.98, "highest_NQR_line_MHz": 3.49}}}, "ground_state": {"method": "r²SCAN", "program": "our DFT code", "energy_above_hull_meV_per_atom": 96, "magnetic_order": "ferrimagnetic", "kind_of_order_is_decided_in_this_method": false}, "notes_on_the_results": {"notes": ["By Löwdin's projections, S1's p orbital along the axis of Vzz holds 1.47 electrons, and the two across it 1.50 each on average; S2's p orbital along the axis of Vzz holds 1.54 electrons, and the two across it 1.50 each on average. These counts move charge from anions to cations, so they compare only between sites with like neighbours, and to about 0.03 electron. In our tests an imbalance of under 0.2 electron followed the gradient poorly.", "The gradient at Ni1 and Ni2 is less sure than the known error says. In our repeats of gradients over 0.3 × 10²¹ V/m² that passed our other checks, our DFT code's and VASP's sizes differed by over a quarter at 17 of 48 sites of Ni and 12 of 44 of Ir, against 4% of all others.", "At Ni1, Ni2 and Ru, a coarser mesh of k-points may change the gradient by up to a quarter, or by 0.04 × 10²¹ V/m² where it is small.", "Where the asymmetry is near 1, Vzz's sign and axis say little.", "The remaining notes are on the crystal's structure and ground state.", "The magnetic order is undecided, since the lowest states are too close to rank with confidence.", "The ground state leaves out spin–orbit coupling, which is strong on Ru, and can change or remove the moments, and with them the order and any gap."]}, "run_times": {"this_property": ["Our DFT code, r²SCAN single point with electric field gradients, 2 runs (14 atoms, spin-polarised): 66 s (432 k-points) and 84 s (10×10×10 k-mesh) on 16 vCPUs.", "Our DFT code, r²SCAN single point (14 atoms, 432 k-points, spin-polarised): 79 s on 16 vCPUs (Intel Xeon).", "Together these used 61 vCPU-minutes."]}}